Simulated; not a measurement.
{"material": "amorphous Sn₅₃Zn₃₁W₁₆ oxide", "family": "amorphous oxide semiconductors", "design": {"base": "Sn", "second": "W", "second_percent": 16, "third": "Zn", "third_percent": 31, "fourth": null, "fourth_percent": 0}, "nominal_atomic_percent": {"O": 64.91, "Sn": 18.6, "W": 5.61, "Zn": 10.88}, "method": "One cell of this glass, which learned potentials quenched from the melt and DFT then relaxed. One cell's values scatter about the glass's. Springs kept the hot anions from pairing. So fast a quench leaves more disorder than a real glass has, and the composition may really crystallise or unmix. VASP then calculated the cells in r²SCAN+rVV10 at one k-point, without spin. A cell counts as relaxed if no force is over 0.15 eV/Å. A learned potential proposes how the ions follow a strain or a field, and directions in which it slides are pinned. That can leave one cell's modulus a fifth too high. The moduli are Voigt's averages, an upper bound. Neighbours are counted within 1.32 times the cation's usual distance to its three nearest anions, and their means are over the cations. The mean bond length averages each kind of bond's median. The formation energy is from the elements' crystals and molecules, whose runs had their own cutoff and k-meshes, with no correction. The electrons' responses are plain r²SCAN's. ε∞ is from our DFT code, by perturbation theory on a 3×3×3 mesh, with the cells as VASP had relaxed them. The ions' part of κ is VASP's, with Born charges from a finite field at one k-point. The spectrum is VASP's, of independent electrons on a 3×3×3 mesh, with the empty bands raised by HSE06's shift. Tauc's line is fitted where α is 30,000 to 200,000 per cm, and no gap is given where it ends well below the cells' lowest transitions. The index is at 633 nm, from our DFT code's ε∞, with that spectrum's dispersion.", "check_against_measurements": {"summary": "Against measurements on dense films and bulk glasses of oxides and oxynitrides, this method's mean error, and its root-mean-square error in a change, were: density 1% low and 5% (45 cases); Young's modulus 18% low and 21% (29 cases); index 1% high and 3% (34 cases); dielectric constant κ 3% low and 37% (76 cases); Tauc gap 13% low and 23% (31 cases, and 1 with no value). Over amorphous materials of all sorts, they were 1% high and 2% for 50 bond lengths, and 1% high and 13% for 53 coordination numbers. No formation energy or thermal conductivity was compared. Those cases had ε∞ from VASP's finite field at one k-point, so the index and κ with our DFT code's ε∞ haven't been compared with measurements.", "properties": {"density": {"bar": "met", "least_change_taken_as_resolved": "12%"}, "Young's modulus": {"bar": "missed, with an error in a change of 21% (23% among films), against a bar of 11% and 64% for predicting no change", "least_change_taken_as_resolved": "26%"}, "refractive index": {"bar": "missed, with an error in a change of 4.1% among films, against a bar of 3.5% and 19% for predicting no change", "least_change_taken_as_resolved": "7%"}, "dielectric constant κ": {"bar": "missed, with an error in a change of 37% (45% among films), against a bar of 15% and 90% for predicting no change", "least_change_taken_as_resolved": "57%"}, "mean bond length": {"bar": "missed, with an error in a change of 2.7% among films, against a bar of 2% and 22% for predicting no change", "least_change_taken_as_resolved": "4%"}, "mean coordination number": {"bar": "missed, with an error in a change of 13% (15% among films), against a bar of 10% and 69% for predicting no change", "least_change_taken_as_resolved": "17%"}}}, "atoms_in_the_cell": {"O": 67, "Sn": 19, "W": 6, "Zn": 11}, "density_g_per_cm3": 6.591, "youngs_modulus_gpa": 94.838, "mean_coordination": 5.361, "mean_bond_length_angstrom": 2.021, "formation_energy_ev_per_atom": -1.811, "static_dielectric_constant": 15.867, "refractive_index": 2.12, "tauc_gap_ev": 3.164, "bulk_modulus_gpa": 81.857, "shear_modulus_gpa": 36.283, "electronic_dielectric_constant": 4.286, "hse06_gap_between_levels_at_gamma_ev": 2.784, "failures": [], "structure_from_the_learned_potential": {"cubic_cell_side_angstrom": 10.973, "positions_angstrom": {"O": [[8.308, 6.744, 1.529], [9.429, 6.134, 9.022], [1.019, 5.341, 2.49], [6.272, 4.198, 4.763], [0.544, 10.523, 3.692], [2.596, 8.207, 4.448], [0.29, 7.976, 5.444], [1.738, 10.782, 5.936], [4.638, 6.001, 8.716], [7.232, 9.443, 0.954], [6.873, 0.626, 6.007], [2.45, 3.912, 8.185], [3.049, 0.964, 9.759], [3.473, 3.532, 5.658], [6.999, 1.377, 3.452], [10.652, 8.766, 7.902], [6.223, 6.477, 3.573], [7.829, 8.337, 7.635], [8.958, 10.08, 6.08], [6.338, 6.322, 6.374], [4.607, 2.652, 3.44], [9.218, 6.153, 6.554], [10.39, 3.777, 8.514], [0.749, 2.535, 6.305], [7.231, 3.959, 2.236], [9.298, 5.058, 3.701], [4.886, 3.413, 9.467], [10.324, 7.813, 2.61], [4.256, 0.287, 6.977], [1.845, 8.98, 1.793], [3.031, 6.818, 0.246], [4.861, 8.954, 5.358], [1.666, 0.755, 1.365], [9.103, 10.39, 2.707], [8.569, 10.95, 8.861], [8.589, 3.98, 6.153], [4.435, 8.23, 2.24], [4.807, 4.972, 0.961], [0.5, 0.648, 8.662], [3.765, 6.394, 5.939], [2.753, 8.955, 7.148], [8.431, 7.668, 4.609], [5.616, 9.332, 8.255], [3.725, 5.54, 3.189], [8.251, 2.564, 8.266], [4.168, 9.506, 10.7], [1.795, 1.969, 3.637], [7.609, 1.03, 0.659], [4.48, 0.466, 1.737], [1.45, 6.749, 8.356], [9.498, 8.621, 10.543], [6.068, 0.922, 8.913], [9.807, 2.343, 2.26], [2.05, 4.421, 10.571], [5.753, 2.982, 7.02], [0.179, 6.456, 0.087], [1.567, 9.17, 10.136], [6.62, 6.93, 10.013], [7.176, 4.81, 8.407], [3.673, 0.241, 4.219], [10.352, 0.307, 0.24], [1.203, 5.367, 5.965], [6.859, 9.66, 3.564], [9.717, 1.481, 4.77], [7.079, 3.468, 10.453], [9.636, 4.373, 0.539], [3.073, 3.0, 1.465]], "Sn": [[8.305, 2.941, 1.021], [4.458, 7.305, 4.207], [0.143, 7.792, 9.585], [1.983, 7.243, 6.413], [7.264, 10.306, 7.483], [8.232, 0.145, 4.512], [2.668, 5.058, 1.455], [7.766, 5.728, 4.953], [6.383, 0.022, 2.065], [9.453, 8.144, 6.383], [6.063, 7.368, 8.06], [8.248, 8.409, 2.676], [10.148, 5.842, 1.927], [8.6, 10.377, 10.746], [10.753, 0.617, 2.221], [5.519, 4.574, 2.887], [1.344, 0.16, 10.422], [0.863, 8.599, 3.578], [5.802, 5.111, 10.23]], "W": [[3.555, 10.234, 5.756], [3.273, 1.655, 2.665], [8.925, 4.705, 7.831], [1.95, 3.817, 6.485], [6.426, 2.632, 8.634], [3.312, 8.486, 0.88]], "Zn": [[4.994, 4.825, 6.281], [0.647, 1.062, 5.043], [1.023, 10.092, 7.554], [9.497, 3.242, 4.157], [9.907, 1.604, 8.381], [0.075, 4.681, 10.163], [4.356, 10.666, 9.034], [3.036, 2.85, 9.882], [6.009, 2.219, 5.048], [8.429, 7.006, 10.56], [2.797, 5.757, 9.248]]}}, "structure_relaxed_by_dft": {"cubic_cell_side_angstrom": 10.907, "positions_angstrom": {"O": [[8.199, 6.712, 1.459], [9.339, 6.127, 8.932], [1.093, 5.766, 2.531], [6.216, 4.168, 4.767], [0.527, 10.294, 3.691], [2.648, 8.161, 4.414], [0.288, 7.76, 5.304], [1.711, 10.587, 6.003], [4.596, 5.937, 8.59], [7.159, 9.437, 0.873], [6.819, 0.633, 5.984], [2.379, 3.819, 8.201], [3.068, 0.961, 9.826], [3.283, 3.322, 5.691], [6.919, 1.384, 3.411], [10.641, 8.674, 7.757], [6.231, 6.417, 3.483], [7.796, 8.293, 7.542], [8.945, 10.069, 6.013], [6.221, 6.364, 6.212], [4.542, 2.612, 3.481], [9.107, 6.141, 6.472], [10.41, 3.839, 8.4], [0.527, 2.321, 6.457], [7.221, 3.901, 2.264], [9.29, 5.077, 3.636], [4.875, 3.398, 9.448], [10.2, 7.862, 2.477], [4.192, 0.275, 6.956], [1.887, 8.912, 1.679], [3.144, 6.784, 0.216], [4.902, 8.872, 5.392], [1.67, 0.748, 1.496], [8.973, 10.345, 2.674], [8.604, 0.029, 8.779], [8.609, 3.929, 6.041], [4.518, 8.19, 2.274], [4.783, 4.883, 0.97], [0.543, 0.668, 8.732], [3.679, 6.235, 5.897], [2.818, 8.754, 7.108], [8.363, 7.67, 4.534], [5.607, 9.319, 8.221], [3.735, 5.506, 3.223], [8.26, 2.619, 8.207], [4.237, 9.481, 10.631], [1.673, 1.887, 3.758], [7.564, 1.093, 0.623], [4.384, 0.491, 1.721], [1.396, 6.635, 8.299], [9.423, 8.602, 10.412], [6.094, 0.943, 8.877], [9.84, 2.423, 2.169], [2.067, 4.418, 10.576], [5.667, 2.967, 6.995], [0.217, 6.451, 0.056], [1.556, 9.173, 9.891], [6.516, 6.95, 9.913], [7.097, 4.83, 8.249], [3.598, 0.186, 4.198], [10.335, 0.257, 0.377], [1.106, 5.185, 5.965], [6.727, 9.606, 3.496], [9.687, 1.399, 4.517], [7.098, 3.565, 10.353], [9.622, 4.408, 0.508], [2.908, 3.057, 1.658]], "Sn": [[8.301, 2.972, 0.985], [4.512, 7.217, 4.267], [0.114, 7.751, 9.481], [1.919, 7.102, 6.361], [7.272, 10.272, 7.466], [8.102, 0.116, 4.459], [2.663, 5.092, 1.51], [7.721, 5.705, 4.867], [6.297, 0.063, 1.999], [9.417, 8.126, 6.263], [5.998, 7.359, 7.933], [8.131, 8.378, 2.603], [10.083, 5.892, 1.869], [8.588, 10.384, 10.667], [10.649, 0.636, 2.38], [5.482, 4.479, 2.882], [1.348, 0.164, 10.485], [0.919, 8.382, 3.45], [5.738, 5.131, 10.164]], "W": [[3.522, 10.099, 5.753], [3.151, 1.608, 2.747], [8.871, 4.702, 7.733], [1.782, 3.626, 6.539], [6.424, 2.663, 8.594], [3.435, 8.44, 0.891]], "Zn": [[4.915, 4.744, 6.308], [0.569, 0.861, 5.131], [1.174, 9.982, 7.745], [9.427, 3.236, 4.092], [10.062, 1.768, 8.133], [0.126, 4.672, 10.068], [4.36, 10.668, 8.991], [3.034, 2.835, 9.895], [5.9, 2.182, 5.037], [8.327, 7.013, 10.437], [2.78, 5.734, 9.212]]}}, "run_times": ["r²SCAN response to a field in our DFT code, 4 runs (99 to 103 atoms): 28 to 36 s each on one H100."]}